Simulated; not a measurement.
{"formula": "Tl6SeI4", "space_group": "P4/mnc", "property": "an insulator's quasiparticle gap, as photoemission measures it", "method": {"name": "G₀W₀, starting from the crystal as relaxed in r²SCAN+rVV10", "program": "dft", "settings": {"start": "HSE06"}, "as_run": ["G₀W₀ from HSE06, by the DFT code, on the structure that r²SCAN+rVV10 relaxed in the DFT code, with the screening's full dependence on frequency and without spin–orbit coupling or phonons."], "by_quantity": ["band gap, least direct gap: G₀W₀ from HSE06"], "in_general": "One step of many-body perturbation theory corrects a starting functional's band edges for screened exchange and correlation. Excitons, phonons and spin–orbit coupling, which usually lower absorption edges, are left out. Started from r²SCAN it averaged 0.1 eV above 24 simple solids' measured gaps, and started from HSE06 0.3, scattering by 0.2. From r²SCAN, shallow filled d levels left gaps too narrow, by 1.4 eV in CuCl and 0.5 in ZnO, probably partly because our basis is incomplete. The DFT code calculates the quasiparticle levels. Our own scripts extrapolate them in plane waves and k-points, interpolate the corrections onto the crystal's denser bands, and for heavy atoms may estimate spin–orbit coupling from its effect in r²SCAN."}, "notes": ["G₀W₀ from HSE06, by the DFT code, on the structure that r²SCAN+rVV10 relaxed in the DFT code, with the screening's full dependence on frequency and without spin–orbit coupling or phonons."], "structure": {"cell": {"a": 9.126, "c": 9.696}, "sites": [["Tl", "4e", 0, 0, 0.3064], ["Tl", "8h", 0.1106, 0.3181, 0], ["Se", "2a", 0, 0, 0], ["I", "8g", 0.1632, 0.6632, 0.25]], "relaxed_in": "r²SCAN+rVV10", "starting_structure": "a measured one from the Crystallography Open Database"}, "values": {"band_gap_by_G₀W₀_from_HSE06_in_eV": 2.55, "least_direct_gap_by_G₀W₀_from_HSE06_in_eV": 2.55, "excess_of_the_least_direct_gap_over_the_band_gap_by_G₀W₀_from_HSE06_in_eV": 0}, "notes_on_the_results": {"notes": ["Band gap by G₀W₀: 2.55 eV, direct, at Γ.", "In HSE06, G₀W₀'s two edge states lie 1.92 eV apart. With bare exact exchange in place of HSE06's exchange and correlation they would lie 6.3 eV apart, so screening takes back 3.8 eV. The quasiparticles' weights Z are 0.79 at the top and 0.81 at the bottom.", "Convergence: 8 k-points, with the screening and the empty bands cut off at 100 eV, give an unconverged 2.30 eV. Extrapolating the mesh, from 4 and 8 points, changes that by +0.02 eV. Extrapolating the basis, by runs with harder PAW files and cutoffs of up to 260 eV on a coarser mesh, from r²SCAN, and by a remainder that is fitted to higher cutoffs in small cells, changes it by +0.24 eV. The numerical error is about ±0.06 eV, mostly from the basis.", "Spin–orbit coupling narrows r²SCAN's gap by 0.25 eV."], "on_the_method": {"caveats": ["The numerical error is about ±0.06 eV, mostly from the basis."], "uncertainty_of_the_calculation": {"band gap": "0.06 eV"}}}, "run_times": {"this_calculation": ["G₀W₀@HSE06 quasiparticle energies with their ground state (22 atoms, 4 k-points, 1,996 bands, 100 eV screening cutoff): 1.9 min on 16 vCPUs (AMD EPYC).", "G₀W₀@HSE06 quasiparticle energies with their ground state (22 atoms, 8 k-points, 1,996 bands, 100 eV screening cutoff): 81 s on 60 vCPUs (AMD EPYC).", "G₀W₀@r²SCAN quasiparticle energies with their ground state, 2 runs (22 atoms, 1 k-point): 33 s (1,996 bands, 100 eV screening cutoff) and 63 s (2,183 bands, 105 eV screening cutoff) on 4 vCPUs (AMD EPYC).", "G₀W₀@r²SCAN quasiparticle energies with their ground state (22 atoms, 1 k-point, 4,097 bands, 165 eV screening cutoff): 83 s on 16 vCPUs (AMD EPYC).", "G₀W₀@r²SCAN quasiparticle energies with their ground state (22 atoms, 1 k-point, 7,898 bands, 260 eV screening cutoff): 1.9 min on 60 vCPUs (AMD EPYC).", "r²SCAN+rVV10 single point with band energies (22 atoms, 3×3×3 k-mesh, bands at 1 k-point): 21 s on 4 vCPUs (AMD EPYC).", "r²SCAN single point, 2 runs (22 atoms): 13 s (3×3×3 k-mesh) and 25 s (54 k-points) on 4 vCPUs (AMD EPYC).", "r²SCAN single point with band energies (22 atoms, 3×3×3 k-mesh, bands at 52 k-points): 26 s on 16 vCPUs (AMD EPYC).", "r²SCAN single point with band energies (22 atoms, 3×3×3 k-mesh, bands at 5 k-points): 17 s on 4 vCPUs (AMD EPYC).", "r²SCAN+SOC single point with band energies (22 atoms, 3×3×3 k-mesh, with a search for the band edges over many further k-points): 34 s on 16 vCPUs (AMD EPYC).", "Together these used 4.6 vCPU-hours."]}}